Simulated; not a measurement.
{"formula": "GdMgCuAs2", "space_group": "P3m1", "property": "band gap", "method": {"name": "HSE06, without phonons or spin–orbit coupling", "program": "dft", "known_error": "In our tests on 80 compounds of Cu or Ag, HSE06 missed the measured gap by 0.35 eV on average, and was usually too narrow."}, "notes": ["Whether the gap is direct is judged in the zone of the magnetic cell, which is twice as large as the crystal's primitive cell and folds its bands.", "HSE06 with spin–orbit coupling isn't set up here for magnets.", "The remaining notes are on the crystal's structure and ground state.", "r²SCAN can choose the wrong magnetic order, or give one to a crystal that really has none."], "caution": "The crystal's structure or ground state is in some doubt; see the notes after the results.", "structure": {"cell": {"a": 4.174, "c": 6.907}, "sites": [["Gd", "1a", 0, 0, 0], ["Mg", "1b", "1/3", "2/3", 0.4006], ["Cu", "1c", "2/3", "1/3", 0.6673], ["As", "1b", "1/3", "2/3", 0.7696], ["As", "1c", "2/3", "1/3", 0.2617]], "relaxed_in": "r²SCAN", "starting_structure": "a calculated one, made by putting other elements into a structure from the Materials Project or the Crystallography Open Database and relaxing it with the learned potential PET-OMat"}, "values": {"band_gap_eV": 0.8, "gap_type": "indirect", "least_direct_gap_eV": 0.98, "band_gap_with_spin_orbit_eV": null}, "ground_state": {"method": "r²SCAN", "program": "dft", "energy_above_hull_meV_per_atom": 10, "band_gap_eV": 0.56, "magnetic_order": "antiferromagnetic", "kind_of_order_is_decided_in_this_method": false}, "notes_on_the_results": {"notes": ["The remaining notes are on the crystal's structure and ground state.", "The magnetic order is undecided, since the lowest states are too close to rank with confidence.", "The gap depends on the order: in r²SCAN and on the same k-points, another state, with a net moment of 7.0 μB per formula unit, has a gap that is 0.29 eV narrower."]}, "run_times": {"this_property": ["HSE06 single point with band energies, 2 runs (10 atoms, 45 k-points, bands at 6 k-points, spin-polarised): 84 to 96 s each on 16 vCPUs (Intel Xeon).", "PBEsol+U single point, 2 runs (10 atoms, 18 k-points, spin-polarised): 7 to 9 s each on 4 vCPUs (Intel Xeon).", "PBEsol+U search for the lowest filling of the orbitals (10 atoms, 18 k-points, spin-polarised, light settings): 9 s on 4 vCPUs (Intel Xeon).", "Together these used 50 vCPU-minutes."]}}